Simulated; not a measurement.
{"formula": "Sc2Ru3Ga3", "space_group": "Pmmm", "property": "orbital make-up of the electronic states", "method": {"name": "r²SCAN, with Löwdin's projections of the states", "program": "our DFT code", "known_error": "In our tests on 61 crystals, our DFT code and VASP agreed within 0.05 eV on a centre and 1 point on a share nine times in ten, but another choice of orbitals often changes a share by 10 to 60% of itself, and typically moves a centre by 0.1 eV, or by 0.3 for an early metal's d and 0.7 for a metal's p."}, "notes": ["Our DFT code projects the states on free atoms' orbitals, made orthogonal by Löwdin's method, and our own script averages over energy, so counts and shares are approximate.", "A shell's centre is the mean energy of the middle 80% of its filled states, over all its element's atoms, and its marks are the means around their 10% and 90% points. Its count includes its share of the bonds, so a formally empty shell has one too.", "Energies are from the Fermi level, and states are counted down to −12 eV, or −17 for Sc 3d, Ga 4s and Ga 4p. A shell may have gaps between its marks, so its centre is a mean and needn't be a level. Weight in a distant band can pull a mark far out, and the centre too.", "Densities of states are of both spins, and are converged to about 5%, except beside narrow peaks and in dips. Those at the Fermi level are averaged over about 0.1 eV, so beside a steep edge they take in its tail.", "The rest of the states lies in shells that aren't named, such as most elements' outer s, or in no orbital, as between the atoms. Most metals' empty p shells aren't projected on, so their neighbours' counts and shares take in part of that weight.", "The d shell of Sc is wide enough to take in part of the neighbours' states, so its weight in the filled states and at the Fermi level can be too high."], "values": {"filled_shells": {"Sc 3d": {"electrons_per_atom": 1.9, "centre_eV": -2.42, "lower_mark_eV": -5.3, "upper_mark_eV": -0.6}, "Ru 4d": {"electrons_per_atom": 7.5, "centre_eV": -2.12, "lower_mark_eV": -4.0, "upper_mark_eV": -0.7}, "Ga 4s": {"electrons_per_atom": 1.1, "centre_eV": -7.07, "lower_mark_eV": -9.2, "upper_mark_eV": -2.8}, "Ga 4p": {"electrons_per_atom": 2.2, "centre_eV": -3.48, "lower_mark_eV": -7.2, "upper_mark_eV": -1.0}}, "states_at_the_fermi_level_per_eV_per_atom": 0.47, "mean_states_per_eV_per_atom_in_ranges_from_the_fermi_level": {"−1.5 to 0 eV": 0.81, "−0.3 to 0 eV": 0.57, "0 to 0.3 eV": 0.42, "0 to 1.5 eV": 0.41}, "shares_at_the_fermi_level_percent": {"Ru 4d": 50, "Sc 3d": 20, "Ga 4p": 17, "Ga 4s": 5, "the rest": 8}, "states_at_the_fermi_level_per_eV_per_atom_of_its_element": {"Sc 3d": 0.37, "Ru 4d": 0.62, "Ga 4s": 0.059, "Ga 4p": 0.22}}, "structure": {"cell": {"a": 4.267, "b": 4.309, "c": 6.66}, "sites": [["Sc", "2q", 0, 0, 0.2376], ["Ru", "1b", 0.5, 0, 0], ["Ru", "1e", 0, 0.5, 0], ["Ru", "1g", 0, 0.5, 0.5], ["Ga", "1d", 0.5, 0, 0.5], ["Ga", "2t", 0.5, 0.5, 0.227]], "relaxed_in": "r²SCAN", "starting_structure": "a calculated one from the Alexandria database"}, "ground_state": {"method": "r²SCAN", "program": "our DFT code", "energy_above_hull_meV_per_atom": 100, "magnetic_order": "none"}, "notes_on_the_results": {"notes": ["Within 1.5 eV of the Fermi level the density of states, per eV and atom and averaged over about 0.1 eV, is highest (1.25) at the lower end of that range. Within 1.5 eV of the Fermi level it is lowest (0.36) at +0.90 eV."]}, "run_times": {"this_property": ["Our DFT code, r²SCAN single point with density of states (8 atoms, 384 k-points, 2,250-point k-mesh for the density of states): 12 s on 16 vCPUs (AMD EPYC)."]}}